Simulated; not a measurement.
{"formula": "CaY3Zn2", "space_group": "P4/mmm", "property": "optical response and colour of a metal", "method": {"name": "r²SCAN", "program": "dft", "known_error": "In our tests on 21 metals, its reflectance near 633 nm missed the measured one by 4 percentage points in the median, but by 19 to 28 in copper, TiN and AuAl₂, and in an earlier test by 38 in VN."}, "notes": ["The spectrum is that of independent particles, without local fields or spin–orbit coupling. The free electrons' damping isn't calculated, but taken as 0.1 eV. The transitions between bands are smeared by 0.1 eV, and their lifetimes, which would smooth peaks and dips, are left out.", "A reflectance is a flat surface's at normal incidence, and the colour is that of its mirror reflection in daylight. They and ε are means over polarisations. The film is free-standing and has that mean ε, and the sunlight is AM1.5G. The sphere is far smaller than the wavelength, and a value for a range is a mean over photon energy. The dip is the lowest clear local minimum from 390 to 750 nm, and its place is only rough.", "These are the figures of the magnetic order that is given, and can change much with that order. The plasma energy and colour can be far off if the moments are false.", "The lowest plasmon is taken as the first energy at which ε₁ rises through zero with an ε₂ under 2, or under 5 if that zero is sharp. The strongest peak of energy loss can lie far higher. Over 8 eV ε₁ often grazes zero, so the plasmon can be many eV wide, and another zero could have counted. Its energy hasn't been tested against measurement."], "caution": "The crystal's structure or ground state is in some doubt; see the notes after the results.", "structure": {"cell": {"a": 3.596, "c": 12.769}, "sites": [["Ca", "1a", 0, 0, 0], ["Y", "1d", 0.5, 0.5, 0.5], ["Y", "2h", 0.5, 0.5, 0.2287], ["Zn", "2g", 0, 0, 0.3622]], "relaxed_in": "r²SCAN", "starting_structure": "a calculated one from the Alexandria database"}, "values": {"unscreened_plasma_energy_of_free_electrons_eV": 2.65, "least_unscreened_plasma_energy_over_polarisations_eV": 1.81, "polarisation_of_plasmon_and_onset": "across c", "lowest_plasmon_eV": 11.71, "interband_onset_eV": null, "reflectance_percent": {"450 nm": 45, "550 nm": 54, "633 nm": 56, "650 nm": 56}, "permittivity_at_633_nm": {"ε1": -4.4, "ε2": 15}, "dip_in_reflectance": {"wavelength_nm": 420, "reflectance_percent": 41}, "interband_ε2": {"0.5 eV": 49, "0.75 eV": 44, "1 eV": 35, "1.25 eV": 24, "1.5 eV": 23, "2 eV": 15, "3 eV": 8.1, "5 eV": 4.4}, "plasmonic_quality_−ε1/ε2_at_633_nm": 0.29, "colour_CIELAB": {"L*": 79, "a*": -2, "b*": 9, "C*": 10}, "sunlight_absorbed_by_an_opaque_piece_percent": 43, "daylight_through_a_10_nm_film_percent": 34, "width_of_hyperbolic_range_eV": 0.0, "absorption_of_a_small_sphere_in_water_um2_per_um3": {"400 to 700 nm": 26, "700 to 1350 nm": 6.0}, "mean_interband_ε2_from_800_to_2500_nm": 34}, "ground_state": {"method": "r²SCAN", "program": "dft", "energy_above_hull_meV_per_atom": 51, "magnetic_order": "ferromagnetic", "kind_of_order_is_decided_in_this_method": false}, "notes_on_the_results": {"notes": ["The free electrons' plasma energy is 2.65 eV (3.0 across c and 1.8 along c). The plasmon is given for light polarised across c, where the crystal conducts best. That polarisation's ε₁ first rises through zero at 0.61 eV, but with an ε₂ of 41 that is too damped to count as a plasmon. The lowest zero that is sharp, or has little loss, is the plasmon at 11.71 eV. By axis, the lowest plasmons are: none under 8 eV (a zero at 0.61 eV is too damped) across c and 6.25 eV (a zero at 0.14 eV is too damped) along c.", "Up to 8 eV, the mean ε₂ of the transitions between bands has a local peak of 5.7 at 6.7 eV. For light polarised across c, the ε₂ of the transitions between bands is already over 1 at 0.3 eV, the lowest energy that is looked at, so no onset is given. A clear window, in which it stays under 1 just above the plasmon, is looked for only where the plasmon lies under 5 eV.", "At 633 nm, depending on the polarisation, it reflects 57% across c and 53% along c, a contrast of 4 points.", "The absorption of a small sphere of it in water has no strong, clear peak between 0.5 and 5 eV, but rises to 103 μm² per μm³ by 5 eV. The sphere's plasmon needs ε₁ near −3.5 and a small ε₂.", "From 0.3 eV, the lowest energy that is looked at, to 0.61 eV, ε₁ is negative for one polarisation and positive for another, and that is the widest of several such stretches. But to count as hyperbolic it has to be larger in size than ε₂ in both, and no such range is 0.05 eV wide. Within that stretch it comes nearest at 0.30 eV, where ε is −49 + 87i across c and 39 + 93i along c.", "The remaining notes are on the crystal's structure and ground state.", "The magnetic order is undecided, since a rougher run with opposed spins, which are slight within the atomic spheres, ended near or below parallel spins and wasn't followed up. DFT often gives a metal weak moments that the real one lacks, so this one's may not be real."]}, "run_times": {"this_property": ["r²SCAN single point with independent-particle optics (6 atoms, 512 k-points, 128-point k-mesh for the optics, 101 bands, k·p interpolation between the k-points, spin-polarised): 2.1 min on 4 vCPUs (AMD EPYC)."]}}